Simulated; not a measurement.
{"formula": "ZnNiScO4", "space_group": "C2/c", "property": "band gap and magnetic moments under pressure", "method": {"name": "r²SCAN+U (U = 2.4 eV on Ni), from cells of slightly less and more volume with the shape and atoms relaxed, at 0 K", "program": "dft", "known_error": "In our tests of r²SCAN on nine mostly stiff crystals without moments, the gap's dE/d ln V was on average 1.0 eV from the measured one and its dE/dP 7 meV per GPa, though a soft crystal's error per GPa can be many times that, and those tests say nothing of a magnet's slopes."}, "notes": ["The remaining notes are on the crystal's structure and ground state.", "In our tests on oxides, the gap in r²SCAN with a U missed measured ones by 0.5 eV on average, and was about as often too wide as too narrow.", "r²SCAN+U can choose the wrong magnetic order, or give one to a crystal that really has none.", "With a U, an order of the d orbitals can distort a crystal far more than it really does."], "caution": "Some of these results are doubtful; see the notes after them.", "structure": {"cell": {"a": 8.385, "b": 8.226, "c": 6.03, "beta": 133.01}, "sites": [["Zn", "4e", 0, 0.3657, 0.25], ["Ni", "4a", 0, 0, 0], ["Sc", "4c", 0.25, 0.25, 0], ["O", "8f", 0.0088, 0.2316, 0.5258], ["O", "8f", 0.2268, 0.0018, 0.4919]], "relaxed_in": "r²SCAN+U (U = 2.4 eV on Ni)", "starting_structure": "a calculated one from the Alexandria database"}, "values": {"gap_slope_with_pressure_meV_per_GPa": -1.5, "gap_slope_with_log_volume_eV": 0.26, "least_direct_gap_slope_with_log_volume_eV": 0.23, "log_moment_slope_with_log_volume": 1.04, "hydrostatic_bulk_modulus_GPa": 169}, "ground_state": {"method": "r²SCAN+U", "program": "dft", "energy_above_hull_meV_per_atom": 55, "band_gap_eV": 0.61, "magnetic_order": "antiferromagnetic", "kind_of_order_is_decided_in_this_method": false}, "notes_on_the_results": {"notes": ["With 2% less and more volume (steps of 0.02 in ln V), and the shape and atoms relaxed, in the same magnetic order, the pressure changes by +3.54 and −3.23 GPa, which is a bulk modulus of 169 GPa. Each 1% of volume changes a by 0.27%, b by 0.34% and c by 0.37%, and the angles too.", "The r²SCAN+U gap changes by −6 meV when squeezed and by +4 meV when stretched, so dE/d ln V is 0.26 eV and dE/dP is −1.5 meV per GPa.", "The least direct gap changes by −6 meV when squeezed and by +3 meV when stretched, so its dE/d ln V is 0.23 eV and its dE/dP is −1.3 meV per GPa. The two sides differ, so that slope is rough.", "The integral of the spin density's size, which is 0.21 μB per atom, changes by −2.03% when squeezed and by +2.13% when stretched, so d ln m/d ln V is 1.04.", "A slope of under 1 eV in the volume is within the method's error, so even its sign is unsure.", "The remaining notes are on the crystal's structure and ground state.", "The crystal's relaxation began in space group Imma with 14 atoms in the primitive cell, and didn't keep that symmetry.", "The magnetic order is undecided, since the lowest states are too close to rank with confidence.", "The gap depends on the order: in r²SCAN+U and on the same k-points, another state, with a net moment of 1.0 μB per formula unit, has a gap that is 0.20 eV narrower."]}, "run_times": {"this_property": ["r²SCAN+U relaxation in a fixed cell, 7 runs (28 atoms, 147 k-points, spin-polarised): from 79 s (2 steps) to 4.7 min (5 steps) on 16 vCPUs, summing to 23 min.", "r²SCAN+U single point, 3 runs (14 atoms, 245 k-points, spin-polarised): 19 to 33 s each on 16 vCPUs (AMD EPYC), summing to 82 s.", "r²SCAN+U single point with band energies, 3 runs (14 atoms, 245 k-points, spin-polarised): from 27 s (bands at 122 k-points) to 46 s (bands at 123 k-points) on 16 vCPUs (AMD EPYC), summing to 1.7 min.", "Together these used 6.9 vCPU-hours."]}}